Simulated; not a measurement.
{"formula": "CaZnGeO4", "space_group": "Cmcm", "property": "spin–orbit splittings at the band edges", "method": {"name": "r²SCAN with spin–orbit coupling", "program": "dft", "known_error": "In our tests on 11 semiconductors with no atom heavier than tellurium, r²SCAN's split-off energies were typically 5% under the measured ones (in Carrier and Wei, arXiv:cond-mat/0403409), while its gaps are usually too narrow, and its spin splittings have had only one test against measurement (Sakano et al., arXiv:1205.3005)."}, "notes": ["The bands, and so the gap, were made self-consistent with spin–orbit coupling, with no atom moved.", "The crystal has an inversion, which with time reversal keeps every level twofold, so no band's spins are split.", "The remaining notes are on the crystal's structure and ground state.", "The gap in r²SCAN is typically 20 to 30% too narrow, by our tests."], "structure": {"cell": {"a": 6.075, "b": 9.252, "c": 6.37}, "sites": [["Ca", "4a", 0, 0, 0], ["Zn", "4c", 0, 0.3435, 0.25], ["Ge", "4c", 0, 0.6414, 0.25], ["O", "8f", 0, 0.2516, 0.5232], ["O", "8g", 0.2205, 0.5146, 0.25]], "relaxed_in": "r²SCAN", "starting_structure": "a calculated one from the Alexandria database"}, "values": {"r²SCAN_gap_without_the_coupling_eV": 3.03, "r²SCAN_gap_with_the_coupling_eV": 3.03, "valence_top_at": "Γ", "conduction_bottom_at": "Γ", "valence_spin_splitting_meV": 0, "valence_spin_splitting_coefficient_α_eV_Å": 0, "conduction_spin_splitting_meV": 0, "conduction_spin_splitting_coefficient_α_eV_Å": 0}, "ground_state": {"method": "r²SCAN", "program": "dft", "energy_above_hull_meV_per_atom": 36, "magnetic_order": "none"}, "notes_on_the_results": {"notes": ["Without the coupling, neither edge is a threefold level that lies clear of the other bands, so no split-off energy is given."]}, "run_times": {"this_property": ["r²SCAN+SOC single point with band energies (14 atoms, 48 k-points, with a search for the band edges over many further k-points): 15 s on 16 vCPUs (AMD EPYC)."]}}